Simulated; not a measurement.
{"property": "core-level binding energies and their shifts (XPS)", "surface": "bare RuAl(110)", "species": "SiH3(NEt2) ((diethylamino)silane), after a reaction on the surface. It is split into C4H11NSi (bonded to the surface's Al and Ru) and 2 × H (bonded to the surface's Ru). Within the adsorbate 2 Si–H bonds opened.", "structure_from": "r²SCAN+rVV10 in our DFT code relaxed it, after a search with a learned potential. That search was for the whole adsorbate and met this product on the way, so other products may lie lower, and the barrier to it wasn't calculated. In that functional it lies at -4.25 eV from the clean slab and the free adsorbate.", "series": ["Core levels of the products of the adsorption of the monoaminosilanes on bare RuAl(110), changing the amino group", "Core levels of the products of the adsorption of SiH3(NEt2) on bare silicides and aluminides, changing the compound"], "slab": "The slab was cut from the bulk crystal, with 4 atomic layers. The lowest 2 are held at the bulk's places. Here its cell has 32 Ru, 32 Al, Si, 13 H, 4 C and N in all, on 1.00 nm², which makes 1.00 of the added species per nm².", "definition": "A binding energy is the energy that takes one electron out of that atom's core shell, with the other electrons relaxed and the nuclei held, as in the main line of an X-ray photoelectron spectrum (XPS). It counts from the Fermi level. For a shift from a gas, the clean face's work function is added. A shift is this line less the other, so that a positive one is a higher binding energy. Its initial-state part is the change in the depth of the shell's Kohn–Sham level without a hole, and its final-state part is the rest, which is negative where the hole is better screened. Satellites, multiplets and vibrations are left out.", "method": "Plane-wave PAW DFT in VASP 6.6.1, in r²SCAN, RPBE and PBEsol, all on that one structure, with a cutoff of 450 eV, real-space projectors, Gaussian smearing of 0.15 eV, a Γ-centred 3×3 mesh, and the Coulomb kernel cut off across the vacuum. The PAW files are Ru, Al_GW, Si_GW, H, C and N_GW. Each energy is the difference of two self-consistent total energies, with and without the hole (ΔSCF). The hole is spherical and has no spin, and the rest of the core is frozen. The runs have no spin. The electron goes to the Fermi level. Our own classical correction, for a charge and its mirror image with the calculated dipole, takes out the repulsion of the hole's periodic images. Charges are Bader's, from critic2, and count the hole's own. They're only a rough guide to a shift, since a hole makes its atom's basin swell, and the border between two atoms of one element moves easily. So a species' gain of Bader electrons overstates what the hole draws from the slab, most of all where its atom is bonded to the surface. A bond here is a distance within about 0.4 Å of the sum of two covalent radii. For H that is 0.3 Å, so a line's fragment may be named without an H that bridges to the surface.", "scale": "The calculation gives only differences, so each functional is made to match one measured line of each element, which no shift depends on: Si 2p3/2 at 107.1 eV in SiH4 gas (our estimate from the 107.3 eV that Ozaki et al., 2016 give for Si 2p, which we take for the doublet's centre); N 1s at 405.52 eV in NH3 gas (as given by Jana and Herbert, 2023); C 1s at 290.84 eV in CH4 gas (as given by Wang and Chong, 2025); Ru 3d5/2 at 280 eV from the Fermi level in ruthenium (as given by the X-Ray Data Booklet); Al 2p3/2 at 72.7 eV from the Fermi level in aluminium (as given by Preobrajenski et al., 2021).", "known_errors": "Our lab check was on faces of metals, clean and with atoms or small molecules. r²SCAN missed 19 measured shifts of the substrate's own top atoms by 0.07 eV on average, or 20% of their mean size (RPBE by 0.06 eV and PBEsol by 0.06 eV), and by 0.1 at most, and had the right sign in 15 of the 15 of 0.2 eV or more. It missed 34 binding energies by 0.20 eV on average, or 0.05% (RPBE by 0.26 eV and PBEsol by 0.27 eV), and by 0.7 at most. In a change of those from one species or surface to another it missed by 0.29 eV, or 23% of the changes' mean size. That met our own marks. It had no case like this one, with such a species on this sort of substrate, so these values' errors may be larger. The scale of Ru and Al is set in a metallic crystal, and carries over to other materials less well. On such scales r²SCAN's binding energies of gases were off from measurements by -0.1 to +0.1 eV for Sn, -1.2 to -0.3 eV for Ti, -1.1 to -0.3 eV for Cr, +0.3 to +0.4 eV for Fe and +0.2 to +0.9 eV for Co (at most 0.3%), and no other element was tested. A distance between such a line and another element's has that error too, and shifts between like compounds should be surer. On the molecules by which we chose the PAW files, r²SCAN's shifts differed on average from those of all-electron PySCF, whose whole core relaxes, by 0.18 eV for Si (7%; 6 molecules; 0.11 eV in the final-state part alone), 0.04 eV for N (1%; 8 molecules; 0.02 eV in the final-state part alone), 0.05 eV for C (1%; 10 molecules; 0.03 eV in the final-state part alone), 0.34 eV for Ru (5%; 3 molecules; 0.07 eV in the final-state part alone) and 0.15 eV for Al (6%; 6 molecules; 0.09 eV in the final-state part alone). In tests on Al, Cu or Ru, a line moved by 0.02 eV on average and 0.07 at most with the holes twice as far apart, at the same coverage (6 holes, in PBEsol); by 0.01 eV on average and 0.02 at most with a finer k-mesh (6 holes, in PBEsol); by 0.04 eV on average and 0.14 at most with a cutoff of 600 eV and exact projectors (6 holes, in r²SCAN). At the top of a tall species the holes' distance moved one by 0.11 eV. No thicker slab of a metal was tested. No shift of a surface species from a free molecule was checked against measurements, and such a one also has the error of the face's vacuum level. The lines are for this coverage, and include the field of the species in the other cells. In three PBEsol tests outside metals, a quarter of the coverage moved a line by 0.14 to 0.37 eV, or 14 to 27% of the species' change to the vacuum level. A line also depends on its structure: bonds 0.02 Å shorter moved one molecule's Hf 4f by 0.22 eV.", "substrate": {"about": "Its own lines are of a hole in a supercell of 128 atoms of the bulk crystal, at the slab's calculated lattice. The scales' crystals have lattices of their own, so even a pure metal's line can differ a little from the one that sets its scale.", "binding_energy_eV": {"Ru 3d5/2": {"r²SCAN": 278.67, "RPBE": 278.71, "PBEsol": 278.68}, "Al 2p3/2": {"r²SCAN": 71.62, "RPBE": 71.71, "PBEsol": 71.67}}, "clean_face's_work_function_eV": {"r²SCAN": 4.75, "RPBE": 4.58, "PBEsol": 4.8}, "work_function_with_the_species_in_r²SCAN_eV": 3.9}, "lines": [{"line": "Si 2p3/2", "atom": "Si1", "which_is": "Si in C4H11NSi, bonded to H and N, and to 2 Ru and Al of the surface", "atoms_like_it_with_itself": 1, "bond_lengths_ang": {"H": [1.5], "N": [1.85], "surface Ru": [2.34, 2.35], "surface Al": [2.6]}, "height_over_the_clean_face's_outermost_heavy_atom_ang": 1.9, "binding_energy_eV": {"r²SCAN": 99.27, "RPBE": 99.34, "PBEsol": 99.4}, "shifts": [{"from": "free SiH3(NEt2)'s Si bonded to 3 H and N", "eV": {"r²SCAN": -2.53, "RPBE": -2.56, "PBEsol": -2.32}, "initial-state_part_in_r²SCAN_eV": 0.85, "final-state_part_in_r²SCAN_eV": -3.38}], "in_r²SCAN": {"bader_charge_without_and_with_the_hole_e": [1.66, 0.65], "species'_gain_of_bader_electrons_with_the_hole": 1.53, "correction_for_the_hole's_images_already_included_eV": -0.01}}, {"line": "N 1s", "atom": "N2", "which_is": "N in C4H11NSi, bonded to 2 C and Si, and to Al of the surface", "atoms_like_it_with_itself": 1, "bond_lengths_ang": {"C": [1.47, 1.49], "Si": [1.85], "surface Al": [2.15]}, "height_over_the_clean_face's_outermost_heavy_atom_ang": 2.3, "binding_energy_eV": {"r²SCAN": 398.37, "RPBE": 398.41, "PBEsol": 398.53}, "shifts": [{"from": "free SiH3(NEt2)'s N bonded to 2 C and Si", "eV": {"r²SCAN": -0.85, "RPBE": -0.93, "PBEsol": -0.8}, "initial-state_part_in_r²SCAN_eV": 1.71, "final-state_part_in_r²SCAN_eV": -2.56}], "in_r²SCAN": {"bader_charge_without_and_with_the_hole_e": [-1.57, -1.36], "species'_gain_of_bader_electrons_with_the_hole": 0.69, "correction_for_the_hole's_images_already_included_eV": -0.04}}, {"line": "C 1s", "atom": "C3", "which_is": "C in C4H11NSi, bonded to 2 H, N and C", "atoms_like_it_with_itself": 2, "bond_lengths_ang": {"H": [1.09, 1.1], "N": [1.49], "C": [1.52]}, "height_over_the_clean_face's_outermost_heavy_atom_ang": 3.0, "binding_energy_eV": {"r²SCAN": 285.4, "RPBE": 285.37, "PBEsol": 285.36}, "shifts": [{"from": "free SiH3(NEt2)'s C bonded to 2 H, N and C", "eV": {"r²SCAN": -1.25, "RPBE": -1.37, "PBEsol": -1.26}, "initial-state_part_in_r²SCAN_eV": 1.02, "final-state_part_in_r²SCAN_eV": -2.27}], "in_r²SCAN": {"bader_charge_without_and_with_the_hole_e": [0.32, -0.76], "species'_gain_of_bader_electrons_with_the_hole": 0.57, "correction_for_the_hole's_images_already_included_eV": -0.07}}, {"line": "C 1s", "atom": "C4", "which_is": "C in C4H11NSi, bonded to 3 H and C", "atoms_like_it_with_itself": 1, "bond_lengths_ang": {"H": [1.09, 1.09, 1.09], "C": [1.52]}, "height_over_the_clean_face's_outermost_heavy_atom_ang": 4.5, "doubt": "With a hole in every cell the work function is under 2 eV, so the species probably draws too many electrons. In one such test, putting the holes twice as far apart cut those by 30%, and the line by 0.11 eV. The hole draws much of an electron from the slab, although it lies over 4 Å above the surface. That state may be weak in a spectrum, whose main line would then lie higher.", "binding_energy_eV": {"r²SCAN": 285.29, "RPBE": 285.35, "PBEsol": 285.27}, "shifts": [{"from": "free SiH3(NEt2)'s C bonded to 3 H and C", "eV": {"r²SCAN": -0.45, "RPBE": -0.51, "PBEsol": -0.45}, "initial-state_part_in_r²SCAN_eV": 1.03, "final-state_part_in_r²SCAN_eV": -1.48}], "in_r²SCAN": {"bader_charge_without_and_with_the_hole_e": [0.01, -1.09], "species'_gain_of_bader_electrons_with_the_hole": 0.56, "correction_for_the_hole's_images_already_included_eV": -0.26}}, {"line": "C 1s", "atom": "C5", "which_is": "C in C4H11NSi, bonded to 3 H and C", "atoms_like_it_with_itself": 1, "bond_lengths_ang": {"H": [1.09, 1.09, 1.13], "C": [1.51]}, "height_over_the_clean_face's_outermost_heavy_atom_ang": 3.0, "binding_energy_eV": {"r²SCAN": 284.56, "RPBE": 284.55, "PBEsol": 284.52}, "shifts": [{"from": "free SiH3(NEt2)'s C bonded to 3 H and C", "eV": {"r²SCAN": -1.18, "RPBE": -1.31, "PBEsol": -1.19}, "initial-state_part_in_r²SCAN_eV": 1.43, "final-state_part_in_r²SCAN_eV": -2.61}], "in_r²SCAN": {"bader_charge_without_and_with_the_hole_e": [0.02, -1.11], "species'_gain_of_bader_electrons_with_the_hole": 0.53, "correction_for_the_hole's_images_already_included_eV": -0.05}}, {"line": "Ru 3d5/2", "atom": "Ru6", "which_is": "surface Ru bonded to H, 6 Al and 4 Ru, and to Si of the species", "atoms_like_it_with_itself": 2, "bond_lengths_ang": {"H": [1.76], "Al": [2.56, 2.58, 2.6, 2.64, 2.65, 2.66], "Ru": [2.93, 3.02, 3.03, 3.04], "species Si": [2.35]}, "height_over_the_clean_face's_outermost_heavy_atom_ang": 0.1, "binding_energy_eV": {"r²SCAN": 278.95, "RPBE": 278.98, "PBEsol": 278.93}, "shifts": [{"from": "the substrate's own line", "eV": {"r²SCAN": 0.28, "RPBE": 0.27, "PBEsol": 0.24}, "initial-state_part_in_r²SCAN_eV": 0.2, "final-state_part_in_r²SCAN_eV": 0.08}], "in_r²SCAN": {"bader_charge_without_and_with_the_hole_e": [-1.79, -1.67], "correction_for_the_hole's_images_already_included_eV": 0.0}}, {"line": "Al 2p3/2", "atom": "Al7", "which_is": "surface Al bonded to 6 Ru and Al, and to N and Si of the species", "atoms_like_it_with_itself": 1, "bond_lengths_ang": {"Ru": [2.57, 2.6, 2.64, 2.67, 2.68, 2.69], "Al": [2.97], "species N": [2.15], "species Si": [2.6]}, "height_over_the_clean_face's_outermost_heavy_atom_ang": 0.2, "binding_energy_eV": {"r²SCAN": 72.27, "RPBE": 72.34, "PBEsol": 72.3}, "shifts": [{"from": "the substrate's own line", "eV": {"r²SCAN": 0.65, "RPBE": 0.63, "PBEsol": 0.63}, "initial-state_part_in_r²SCAN_eV": 0.7, "final-state_part_in_r²SCAN_eV": -0.05}], "in_r²SCAN": {"bader_charge_without_and_with_the_hole_e": [1.92, 0.63], "correction_for_the_hole's_images_already_included_eV": 0.0}}, {"line": "Ru 3d5/2", "atom": "Ru8", "which_is": "surface Ru bonded to H, 6 Al and 4 Ru", "atoms_like_it_with_itself": 3, "bond_lengths_ang": {"H": [1.86], "Al": [2.55, 2.56, 2.58, 2.6, 2.6, 2.61], "Ru": [2.93, 3.0, 3.01, 3.01]}, "height_over_the_clean_face's_outermost_heavy_atom_ang": 0.0, "binding_energy_eV": {"r²SCAN": 278.65, "RPBE": 278.68, "PBEsol": 278.65}, "shifts": [{"from": "the substrate's own line", "eV": {"r²SCAN": -0.02, "RPBE": -0.03, "PBEsol": -0.03}, "initial-state_part_in_r²SCAN_eV": 0.11, "final-state_part_in_r²SCAN_eV": -0.13}], "in_r²SCAN": {"bader_charge_without_and_with_the_hole_e": [-1.67, -1.52], "range_of_the_like_atoms'_initial-state_shifts_from_this_one_eV": [-0.09, 0.01], "correction_for_the_hole's_images_already_included_eV": 0.0}}], "agreement_of_the_functionals": {"shifts_whose_sign_they_agree_on": 7, "shifts_whose_sign_they_disagree_on": 0, "other_shifts_within_0.1_eV_of_zero_in_one_or_more": 1, "their_mean_span": "0.10 eV, or 11% of the shifts' mean size"}, "clean_face's_top_atoms'_binding_energies_in_r²SCAN_eV": ["Ru bonded to 6 Al and 4 Ru, 0.0 Å deep: 278.53", "Al bonded to 6 Ru and 4 Al, 0.0 Å deep: 71.71", "Al bonded to 8 Ru and 6 Al, 2.1 Å deep: 71.68", "Ru bonded to 8 Al and 6 Ru, 2.1 Å deep: 278.81"], "structure": {"about": "In Å, with z along the outward normal. The atoms with lines are numbered, and the rest of the species and the slab's nearest atoms follow.", "cell_ang": [[11.907, 0.0, 0.0], [-5.954, 8.42, 0.0], [0.0, 0.0, 22.0]], "atoms": ["Si1 0.00 0.00 0.00", "N2 0.02 1.79 0.47", "C3 -1.22 2.35 1.08", "C4 -1.32 2.23 2.60", "C5 1.51 3.71 1.09", "Ru6 1.54 -0.18 -1.77", "Al7 0.04 2.00 -1.67", "Ru8 -4.44 -0.14 -1.83", "H 0.00 -0.73 1.31", "C 1.24 2.22 1.19", "H 2.30 4.01 1.78", "H 0.64 4.33 1.26", "H 1.97 3.97 0.09", "H 2.08 1.66 0.78", "H 1.16 1.93 2.24", "H -2.05 1.81 0.63", "H -1.33 3.40 0.78", "H -0.62 2.88 3.12", "H -2.33 2.52 2.90", "H -1.15 1.20 2.92", "H 2.97 -0.48 -0.79", "H -2.93 -0.47 -0.79", "Ru 1.50 4.10 -1.83", "Ru -1.51 -0.17 -1.78", "Al -5.94 1.93 -1.87", "Al 2.99 -2.29 -1.87", "Al -5.94 -2.22 -1.87", "Al -2.97 1.97 -1.91", "Al 0.02 -2.26 -1.87", "Al -2.98 -0.14 -3.99", "Ru -1.48 4.09 -1.89", "Al 3.00 1.97 -1.91", "Al -2.95 -2.28 -1.89", "Al -5.94 -0.15 -3.96", "Al 0.02 -0.16 -3.94", "Al 3.02 -0.14 -3.98", "Ru 1.48 1.96 -3.92", "Ru -1.44 1.96 -3.92", "Ru 4.47 -0.15 -1.83", "Ru -4.45 1.96 -3.97", "Ru -4.45 -2.26 -3.96", "Ru 1.50 -2.26 -3.96", "Al 0.02 4.07 -3.96", "Ru 4.51 4.05 -1.89"]}, "run_times": ["the ground state of a slab in VASP, in PBEsol and then RPBE and then r²SCAN (83 atoms): 455 s on 16 vCPUs (AMD EPYC).", "a core hole of a slab in VASP, in PBEsol and then RPBE and then r²SCAN, 8 runs (83 atoms): 702 to 1,834 s each on 16 vCPUs (AMD EPYC, Intel Xeon)."]}